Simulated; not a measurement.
{"formula": "PdTeO3", "space_group": "C2/m", "property": "effective masses", "method": {"name": "r²SCAN+rVV10 without spin–orbit coupling or phonons, as the bare bands' conductivity masses, averaged over each edge's carriers at 300 K", "program": "The DFT code and BoltzTraP2 26.3.1", "known_error": "We have no test on the edges of a gap that may lie between d levels, whose masses depend strongly on the functional."}, "notes": ["A carrier's mass is the harmonic mean over directions.", "The distance to the next band is the least at one k-point, among the states within 0.1 eV of the edge.", "Spin–orbit coupling on its heavy atoms can change the masses markedly.", "Coordinates of k are in the reciprocal axes of the conventional cell.", "The remaining notes are on the crystal's structure and ground state.", "In our tests on compounds of Rh, Ir, Pd, Pt or Au with oxygen or a halogen, the gap in r²SCAN+rVV10 was typically 30 to 50% narrower than HSE06's, which may itself be too wide."], "caution": "Some of these results are doubtful; see the notes after them.", "structure": {"cell": {"a": 8.46, "b": 6.987, "c": 5.931, "beta": 130.11}, "sites": [["Pd", "4e", 0.25, 0.25, 0], ["Te", "4i", 0.2496, 0, 0.5001], ["O", "4i", 0.2911, 0, 0.2092], ["O", "8j", 0.0527, 0.2038, 0.3116]], "relaxed_in": "r²SCAN+rVV10", "starting_structure": "a calculated one from the Alexandria database"}, "values": {"electron_mass_mₑ": 1.1, "electron_masses_by_direction_mₑ": {"at 4° from the normal to the bc plane": 0.58, "along b": 1.7, "at 4° from c": 2.2}, "electron_density_of_states_mass_mₑ": 4.4, "effective_density_of_conduction_states_at_300_K_per_cm3": 2.3e+20, "conduction_bottom_at": "near k = (0.76, 0, −0.67)", "distance_to_the_next_conduction_band_eV": 0.1, "hole_mass_mₑ": 1.9, "hole_masses_by_direction_mₑ": {"at 14° from the normal to the bc plane": 1.2, "along b": 2.3, "at 14° from c": 3.6}, "hole_density_of_states_mass_mₑ": 5.3, "effective_density_of_valence_states_at_300_K_per_cm3": 3.1e+20, "valence_top_at": "zone-boundary point k = (1, 0, −0.5)", "distance_to_the_next_valence_band_eV": 0.0}, "ground_state": {"method": "r²SCAN+rVV10", "program": "dft", "energy_above_hull_meV_per_atom": 75, "magnetic_order": "none"}, "notes_on_the_results": {"notes": ["HSE06 puts the valence top near k = (0.2, 0.2, 0.4), so the holes' masses may differ from these.", "The gap of these bands, 1.29 eV, is well under HSE06's with spin–orbit coupling, 2.52, so their edges may be other states than the real ones, or have other shapes."]}, "run_times": {"this_property": ["r²SCAN+rVV10 single point with band energies, 5 runs (10 atoms, 72 k-points): from 6 s (bands at 116 k-points) to 17 s (bands at 293 k-points) on 16 vCPUs, summing to 51 s.", "r²SCAN+rVV10 single point with band energies (10 atoms, 72 k-points, bands at 1 k-point): 7 s on 4 vCPUs (AMD EPYC).", "BoltzTraP2, band interpolation and Boltzmann transport (10 atoms, 6 bands, 639 irreducible k-points): 10 s on 4 vCPUs (Intel Xeon).", "Together these used 15 vCPU-minutes."]}}